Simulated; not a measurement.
{"property": "how strain changes a hop's barrier", "host": "anatase TiO2", "formula": "TiO2", "defect": "an interstitial Ge", "symbol": "Ge_i", "method": "Plane-wave PAW DFT, in a supercell of 162 sites with one k-point away from Γ, Gaussian smearing of 0.01 eV and no symmetry, at 0 K and without vibrations, dispersion or spin–orbit coupling. The starts are the lowest form and the highest saddle of the lowest path for long-range travel that a search with elastic bands had found in r²SCAN, without strain and with an older build. r²SCAN relaxed the atoms to 0.005 eV/Å without strain, and to 0.01 at each strain of the series. The saddle, to twice those forces, came from a minimum-mode search that tested its curvature and order once but not its ends, and was mostly followed by relaxations across that mode and our own Newton steps along it. HSE06 and PBEsol each moved the atoms again, without strain. Each method has its own lattice and elastic constants, and its cutoff's middle is 570 eV in r²SCAN, 510 eV in HSE06 and 510 eV in PBEsol. Each relaxed cell was searched for lower electronic states. A strained one starts from the unstrained structure and magnetic order, so another form may come lower under strain. Dipoles come from the stress less the perfect supercell's, averaged over the defect's own symmetry. Charged formation energies have Kumagai and Oba's correction, with r²SCAN's static permittivity and its slope in the strain. Their dipoles take the band edge's own slope, in place of the program's estimated offset. A barrier is a plain difference of energies.", "known_error": "This kind missed its check against measurements. The main methods missed five measured migration volumes, all small, by 93% of their mean size on average. Only one was in a host with a gap, germanium, where r²SCAN has the right sign but over twice the size. No saddle's anisotropy was checked. A migration volume can depend on the supercell's size, mostly in oxides and Ge. In r²SCAN a larger supercell changed 13 of 77 migration volumes by over 10% and 0.5 Å³, with a median of 19% among those. Ten of them were among the 32 in oxides, and two among the five in Ge.", "definitions": "Strain and stress are positive in tension. The conventional cell's a lies along x and its b in the plane of x and y, and tensors are listed as xx, yy, zz, yz, xz and xy. The elastic dipole is minus the formation energy's slope in the strain, with the atoms' chemical potentials fixed. The relaxation volume is that energy's slope in the pressure, where 1 Å³ is 6.24 meV/GPa. It's the crystal's change of volume at a fixed number of sites. An atom's listed neighbours are only its nearest, and may leave out bonds that are over about a tenth longer. A charged defect's values depend on where its electrons go, and have the Fermi level tied to the valence band's top unless they name the conduction band. Where a strain splits either edge, dipoles and slopes take its mean. The barrier is the saddle's energy over the lowest form's, which needn't lie beside it, and leaves out the defect's formation. The migration dipole is the saddle's less the mean over the lowest form's orientations, and a positive migration volume means that pressure raises the barrier. Under biaxial strain the crystal is a film on the named plane with a free face, and under uniaxial stress a bar along the named direction with free sides, both by linear elasticity. Slopes are for the printed orientation under each equivalent plane or direction. The series takes at each sign the one that lowers the energy most, as if the defect could turn, and does so for the form and the saddle separately, so it gives the easiest copy of this hop, which needn't be enough for long-range travel. The barrier's slopes hold only while a strain splits the lowest form's orientations by less than kT.", "notes": ["This host's static permittivity grows quickly under tension, and its inverse is extrapolated linearly, so charged states' values there are less sure.", "This charge needn't be the stable one at a given Fermi level."], "host_crystal": {"space_group": "I4_1/amd", "a_b_c_Å": {"r²SCAN": [3.777, 3.777, 9.581], "HSE06": [3.759, 3.759, 9.586], "PBEsol": [3.77, 3.77, 9.553]}, "volume_per_atom_Å3": {"r²SCAN": 11.39, "HSE06": 11.29, "PBEsol": 11.31}, "bulk_modulus_GPa": {"r²SCAN": 189, "HSE06": 201, "PBEsol": 181}, "elastic_constants_in_r²SCAN_GPa": {"C11": 363, "C12": 159, "C13": 152, "C33": 209, "C44": 51, "C66": 65}, "band_gap_eV": {"r²SCAN": 2.52, "HSE06": 3.71, "PBEsol": 2.1}, "gap_under_pressure_meV_per_GPa": {"r²SCAN": -3.4, "HSE06": -1.3, "PBEsol": -7.5}}, "lowest_form": {"charge": 4, "net_spin_μB": 0, "structure_in_r²SCAN": {"point_group_within_0.1_Å": "mm2", "in_words": "One Ge lies between the sites, with 5 O at 1.80 to 1.85 Å. The host's other largest moves are O by 0.57 Å.", "nearest_atoms_Å": ["Ge 0.00 0.00 0.00", "O 0.00 0.00 1.80", "O 0.00 -1.65 -0.71", "O 0.00 1.66 -0.71", "O 1.84 0.00 -0.10", "O -1.85 0.00 -0.10"]}, "Bader_charges_and_volumes_in_r²SCAN": "Ge +2.51 e and 6.5 Å³; the perfect host's O -1.19 e and 13.6 Å³; the perfect host's Ti +2.37 e and 6.9 Å³", "elastic_dipole_eV": {"r²SCAN": [26.3, 22.9, 17.2, 0.0, 0.0, 0.0], "HSE06": [26.8, 23.7, 17.9, 0.0, 0.0, 0.0], "PBEsol": [25.8, 22.7, 16.9, 0.0, 0.0, 0.0]}, "relaxation_volume_Å3": {"r²SCAN": 16.7, "HSE06": 16.6, "PBEsol": 16.9}, "relaxation_volume_with_the_Fermi_level_at_the_conduction_band_Å3": {"r²SCAN": 14.5, "HSE06": 15.7, "PBEsol": 12.1}}, "saddle": {"charge": 4, "net_spin_μB": 0, "structure_in_r²SCAN": {"point_group_within_0.1_Å": "m", "in_words": "One Ge lies between the sites, with 4 O at 1.78 to 1.81 Å. The host's other largest moves are O by 0.32 Å and Ti by 0.31 Å.", "nearest_atoms_Å": ["Ge 0.00 0.00 0.00", "O -0.01 -1.31 1.21", "O -0.02 0.68 -1.65", "O 1.58 0.68 0.58", "O -1.59 0.67 0.56", "Ti 2.10 -1.42 1.03"]}, "Bader_charges_and_volumes_in_r²SCAN": "Ge +2.45 e and 6.7 Å³", "elastic_dipole_eV": {"r²SCAN": [27.2, 20.5, 15.5, 0.0, 0.0, 0.0], "HSE06": [27.7, 21.7, 16.0, -0.1, 0.0, 0.0], "PBEsol": [27.0, 20.5, 15.6, 0.1, 0.0, 0.0]}, "relaxation_volume_Å3": {"r²SCAN": 15.5, "HSE06": 15.5, "PBEsol": 15.9}, "relaxation_volume_with_the_Fermi_level_at_the_conduction_band_Å3": {"r²SCAN": 13.3, "HSE06": 14.6, "PBEsol": 11.1}}, "hop": {"largest_moves_between_its_ends": "Ge by (0.0, -0.9, -0.8) Å", "barrier_eV": {"r²SCAN": 1.34, "HSE06": 1.39, "PBEsol": 1.19}, "migration_dipole_eV": {"r²SCAN": [2.6, -4.2, -1.7, 0.0, 0.0, 0.0], "HSE06": [2.4, -3.5, -1.9, -0.1, 0.0, 0.0], "PBEsol": [2.8, -3.8, -1.4, 0.1, 0.0, 0.0]}, "migration_volume_Å3": {"r²SCAN": -1.2, "HSE06": -1.1, "PBEsol": -1.0}, "slopes_of_the_barrier": {"meV_per_%_of_biaxial_strain": {"(0 0 1)": {"r²SCAN": -9, "HSE06": -17, "PBEsol": -11}}, "meV_per_%_of_strain_under_uniaxial_stress": {"[1 0 0]": {"r²SCAN": -44, "HSE06": -42, "PBEsol": -43}, "[0 1 0]": {"r²SCAN": 36, "HSE06": 29, "PBEsol": 34}}}, "classical_rates_with_an_assumed_prefactor_of_1e13_per_s": {"at_400_°C": {"log10_of_hops_per_s": {"r²SCAN": 3.0, "HSE06": 2.6, "PBEsol": 4.1}, "factor_at_1_GPa_of_pressure": {"r²SCAN": 1.1, "HSE06": 1.1, "PBEsol": 1.1}, "range_of_the_methods_in_decades": 1.4}}}, "agreement_of_the_methods": "Each of the defect's volumes and slopes has 3 methods. Of the 8 that aren't close to zero, they agree on every sign, and their range is a median 17% of the largest size.", "series_in_r²SCAN": {"hydrostatic_pressure": {"volume_change_%": [-1.5, 0.0, 1.5], "pressure_GPa": [2.9, 0.0, -2.78], "lowest_form": {"mean_distance_from_Ge_to_its_5_nearest_O_Å": [1.818, 1.821, 1.823]}, "saddle": {"mean_distance_from_Ge_to_its_4_nearest_O_Å": [1.79, 1.796, 1.803]}, "barrier_eV": [1.32, 1.34, 1.362]}, "biaxial_strain_on_(0 0 1)": {"strain_%": [-2.0, -1.0, 0.0, 1.0, 2.0], "stress_GPa": [-5.89, -2.97, 0.0, 3.04, 6.17], "volume_change_per_unit_strain": 0.54, "lowest_form": {"mean_distance_from_Ge_to_its_5_nearest_O_Å": [1.812, 1.817, 1.821, 1.825, 1.829]}, "saddle": {"mean_distance_from_Ge_to_its_4_nearest_O_Å": [1.784, 1.79, 1.796, 1.804, 1.813]}, "barrier_eV": [1.352, 1.349, 1.34, 1.334, 1.338]}, "uniaxial_stress_along_[1 0 0]_unless_another_is_named": {"strain_%": [-1.0, 0.0, 1.0], "stress_GPa": [-2.46, 0.0, 2.42], "volume_change_per_unit_strain": 0.22, "lowest_form": {"direction": ["[0 1 0]", null, "[1 0 0]"], "mean_distance_from_Ge_to_its_5_nearest_O_Å": [1.82, 1.821, 1.823]}, "saddle": {"direction": ["[0 1 0]", null, "[1 0 0]"], "mean_distance_from_Ge_to_its_4_nearest_O_Å": [1.795, 1.796, 1.801]}, "barrier_eV": [1.321, 1.34, 1.32]}}, "run_times": ["r²SCAN relaxation and search for lower states of the perfect supercell, in the DFT code (162 atoms): 199 s on 8 vCPUs (AMD EPYC).", "r²SCAN relaxation and search for lower states, in the DFT code (163 atoms): 784 s on 8 vCPUs (Intel Xeon).", "r²SCAN relaxations and searches for lower states under strain of the perfect supercell, in the DFT code, 4 runs (162 atoms): 384 to 749 s each on 8 vCPUs (AMD EPYC).", "r²SCAN relaxations and searches for lower states under strain, in the DFT code (163 atoms): 2,757 s on 8 vCPUs (Intel Xeon).", "r²SCAN saddle search and search for lower states, in the DFT code (163 atoms): 4,291 s on 8 vCPUs (Intel Xeon).", "r²SCAN saddle searches and searches for lower states under strain, in the DFT code (163 atoms): 2,985 s on 8 vCPUs (Intel Xeon).", "HSE06 relaxation and search for lower states of the perfect supercell, in the DFT code (162 atoms): 39 s on one H200.", "HSE06 relaxation and search for lower states, in the DFT code (163 atoms): 37 s on one H100.", "HSE06 saddle search and search for lower states, in the DFT code (163 atoms): 38 s on one H100.", "PBEsol relaxation and search for lower states of the perfect supercell, in the DFT code (162 atoms): 100 s on 8 vCPUs (AMD EPYC).", "PBEsol relaxation and search for lower states, in the DFT code (163 atoms): 141 s on 8 vCPUs (AMD EPYC).", "PBEsol saddle search and search for lower states, in the DFT code (163 atoms): 194 s on 8 vCPUs (AMD EPYC)."]}